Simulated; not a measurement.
{"formula": "PdCuAl2", "space_group": "P4/mmm", "property": "plasma frequency and Fermi velocity", "method": {"name": "r²SCAN", "program": "The DFT code and BoltzTraP2 26.3.1", "known_error": "In our tests on 28 metals, its plasma frequencies missed the measured ones by 13% in the median and were mostly too high, most of all in the magnets Fe and FeSn, at 1.7 and 2.6 times the measured."}, "notes": ["BoltzTraP2 interpolated the bands from 336 irreducible k-points. The sums over the Fermi surface are at 300 K, without spin–orbit coupling. The plasma frequency is Drude's, unscreened. All electrons are taken to have one mean free path λ, which isn't calculated. Correlations that make electrons heavier are left out."], "values": {"plasma_frequency_eV": 7.42, "rms_fermi_velocity_1e5_m_per_s": 12.0, "resistivity_times_mean_free_path_1e-16_ohm_m2": 10.9, "lowest_plasma_frequency_eV": 7.39, "highest_plasma_frequency_eV": 7.43, "resistivity_times_mean_free_path_along_best_axis_1e-16_ohm_m2": 10.8, "resistivity_times_mean_free_path_along_worst_axis_1e-16_ohm_m2": 11.1}, "structure": {"cell": {"a": 4.212, "c": 3.066}, "sites": [["Pd", "1a", 0, 0, 0], ["Cu", "1c", 0.5, 0.5, 0], ["Al", "2e", 0, 0.5, 0.5]], "relaxed_in": "r²SCAN", "starting_structure": "a calculated one from the Alexandria database"}, "ground_state": {"method": "r²SCAN", "program": "dft", "energy_above_hull_meV_per_atom": 19, "magnetic_order": "none"}, "notes_on_the_results": {"notes": ["The plasma frequency is 7.43 eV in the ab plane and 7.39 along c, with a root mean square of 7.42. On their own k-mesh, these sums have 0.20 states per eV and atom at the Fermi level.", "The resistivity times λ is 10.8 × 10⁻¹⁶ Ω m² in the ab plane and 11.1 along c, with a harmonic mean of 10.9."]}, "run_times": {"this_property": ["r²SCAN single point with band energies, 3 runs (4 atoms, 784 k-points): from 9 s (bands at 135 k-points) to 11 s (bands at 336 k-points) on 4 vCPUs (AMD EPYC), summing to 29 s.", "BoltzTraP2, band interpolation and Boltzmann transport, 2 runs (4 atoms, 2 bands): 7 s (135 irreducible k-points) and 7 s (336 irreducible k-points) on 4 vCPUs (Intel Xeon).", "Together these used 2.9 vCPU-minutes."]}}